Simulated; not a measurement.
{"formula": "WPt2", "space_group": "Immm", "property": "phonon spectrum", "method": {"name": "harmonic phonons by finite displacements in r²SCAN", "program": "The DFT code for the forces and phonopy 4.13 for the interpolation, with our own scripts for the force constants and sums", "known_error": "In our tests on crystals that r²SCAN makes metals without moments, the entropy at 298 K was typically 2% from the measured one and at worst 13% too low (13 crystals), the highest optical frequency at Γ, without any longitudinal shift, typically 4% and at worst 14% (14), and the zone's boundary wasn't tested."}, "notes": ["The force constants are from frozen waves at 12 distinct wavevectors, on a superlattice that is at least 7 Å across.", "The electrons are smeared by 0.15 eV, which weakens any anomaly that comes from the Fermi surface.", "On a superlattice under 10 Å across the displacements may be off by 5% or more, since it has few of the long waves on which they rest.", "The sums over the modes are given whether or not the crystal survives to each temperature, and leave out anharmonicity, thermal expansion and the electrons' part.", "The k-points can move a metal's low modes far: in our tests a denser mesh raised one by half in one metal, and made a large imaginary one real in another.", "An instability that the Fermi surface causes between the calculated wavevectors could be missed, as could a weak one to a uniform strain.", "The Debye temperature is that of a Debye spectrum with the same mean frequency, and can lie far from the usual one, which rests on the sound waves.", "The dispersion's lines are in the reciprocal axes of the conventional cell, and run from Γ up to the wave that doubles the primitive cell. A point with * is interpolated, which is least sure for the lowest branches, and can make a real mode imaginary. On a superlattice under 10 Å across, a low mode with * can be off by half or more, as one was in our test of HfVGe.", "Wavevectors q are in the reciprocal axes of the conventional cell.", "The values leave out spin–orbit coupling."], "structure": {"cell": {"a": 2.773, "b": 3.954, "c": 8.3}, "sites": [["W", "2a", 0, 0, 0], ["Pt", "4i", 0, 0, 0.3369]], "relaxed_in": "r²SCAN", "starting_structure": "a calculated one from the Materials Project"}, "values": {"has_imaginary_modes": false, "highest_frequency_cm-1": 198, "optical_frequencies_at_gamma_cm-1": [110, 115, 133, 152, 166, 188], "frequencies_at_zone_boundary_cm-1": {"q = (1/2, 1/2, 0)": [58, 104, 121, 124, 126, 134, 178, 183, 191], "q = (0, 0, 1)": [80, 81, 104, 114, 116, 126, 161, 173, 184], "q = (0, 1/2, 1/2)": [82, 94, 102, 102, 102, 135, 168, 174, 192], "q = (1/2, 0, 1/2)": [91, 117, 119, 133, 137, 137, 158, 184, 185]}, "dispersion_cm-1": {"(ζ, 0, 0)": {"ζ = 0": [0, 0, 0, 110, 115, 133, 152, 166, 188], "ζ = 1/4*": [65, 82, 124, 132, 145, 147, 152, 154, 183], "ζ = 1/2": [91, 105, 118, 131, 133, 139, 164, 176, 193], "ζ = 3/4*": [95, 97, 122, 129, 141, 143, 158, 162, 184], "ζ = 1": [80, 81, 104, 114, 116, 126, 161, 173, 184]}, "(0, ζ, 0)": {"ζ = 0": [0, 0, 0, 110, 115, 133, 152, 166, 188], "ζ = 1/4*": [57, 59, 95, 101, 111, 116, 150, 171, 194], "ζ = 1/2": [84, 85, 92, 102, 113, 129, 168, 170, 197], "ζ = 3/4*": [79, 85, 86, 112, 124, 137, 160, 180, 186], "ζ = 1": [80, 81, 104, 114, 116, 126, 161, 173, 184]}, "(0, 0, ζ)": {"ζ = 0": [0, 0, 0, 110, 115, 133, 152, 166, 188], "ζ = 1/4*": [22, 31, 51, 108, 115, 141, 149, 168, 186], "ζ = 1/2": [43, 61, 92, 103, 115, 140, 153, 175, 181], "ζ = 3/4*": [64, 87, 94, 114, 119, 128, 158, 177, 181], "ζ = 1": [80, 81, 104, 114, 116, 126, 161, 173, 184]}}, "density_of_states": {"bin_width_cm-1": 10, "percent_of_modes": [0, 0, 0, 0, 0, 1, 1, 2, 5, 8, 8, 10, 8, 16, 7, 5, 6, 9, 10, 2]}, "mean_frequency_cm-1": 134, "mean_frequency_by_element_cm-1": {"W": 132, "Pt": 134}, "debye_temperature_of_the_mean_frequency_K": 256, "widest_gap_cm-1": 0, "zero_point_energy_meV_per_atom": 24.9, "vibrational_free_energy_meV_per_atom": {"50 K": 24, "100 K": 20, "200 K": -2, "298 K": -35, "600 K": -182, "1000 K": -436}, "vibrational_entropy_J_per_K_mol_atoms": {"50 K": 3.6, "100 K": 13.3, "200 K": 27.9, "298 K": 37.3, "600 K": 54.4, "1000 K": 67.1}, "isochoric_heat_capacity_J_per_K_mol_atoms": {"50 K": 8.9, "100 K": 18.4, "200 K": 23.0, "298 K": 24.0, "600 K": 24.7, "1000 K": 24.9}, "isochoric_specific_heat_at_298_K_J_per_g_K": 0.126, "mean_on_site_force_constant_N_per_m": {"W": 197, "Pt": 224}, "rms_displacement_along_one_axis_at_298_K_Å": {"W": 0.054, "Pt": 0.054}, "rms_displacement_along_one_axis_at_0_K_Å": {"W": 0.027, "Pt": 0.027}, "rms_displacement_by_axis_at_298_K_Å": {"W": {"a": 0.059, "b": 0.048, "c": 0.053}, "Pt": {"a": 0.055, "b": 0.054, "c": 0.051}}}, "ground_state": {"method": "r²SCAN", "program": "dft", "energy_above_hull_meV_per_atom": 0, "magnetic_order": "none"}, "notes_on_the_results": {"notes": ["The zone's boundary is listed only where a wave doubles the cell. The softest mode there has 73% of its kinetic energy on W and 27% on Pt. W moves furthest.", "The spectrum has no gap wider than 6 cm⁻¹."]}, "run_times": {"this_property": ["r²SCAN single point (3 atoms, 3,072 k-points): 6 s on 4 vCPUs (AMD EPYC).", "r²SCAN single point, 38 runs: from 11 s (3 atoms, 3,072 k-points) to 91 s (12 atoms, 768 k-points) on 16 vCPUs, summing to 26 min.", "phonopy, phonon spectrum and thermal properties from given force constants (3 atoms): 1 s on 4 vCPUs (AMD EPYC).", "phonopy, phonon density of states from given force constants (3 atoms): 2 s on 4 vCPUs (AMD EPYC).", "phonopy, phonon dispersion from given force constants (3 atoms): 1 s on 4 vCPUs (AMD EPYC).", "Together these used 7.0 vCPU-hours."]}}